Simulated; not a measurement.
{"formula": "MoSe2", "space_group": "R3m", "property": "a calculation that gave no result", "of": {"calculation": "a search for hops corrected by DFT", "settings": {"ion": "Se", "by": "interstitial", "charge": 0, "directions": 3}}, "method": {"name": "a search for hops corrected by DFT, for the crystal as relaxed in r²SCAN+rVV10", "program": "UPET 0.3.1, and the DFT code"}, "caution": "The crystal's structure or ground state is in some doubt; see the notes after the results.", "structure": {"cell": {"a": 3.308, "c": 19.602}, "sites": [["Mo", "3a", 0, 0, 0], ["Se", "3a", 0, 0, 0.2489], ["Se", "3a", 0, 0, 0.4178]], "relaxed_in": "r²SCAN+rVV10", "starting_structure": "a calculated one from the Open Quantum Materials Database"}, "ground_state": {"method": "r²SCAN+rVV10", "program": "dft", "energy_above_hull_meV_per_atom": 0, "magnetic_order": "none"}, "notes_on_the_results": {"notes": ["No barrier is given for interstitial Se in a neutral cell in all three directions, since DFT moves the atoms at the two ends of one hop by over a third of its length in all, so one end may have slid into the other. The search ran in the learned potential PET-OMat, in a supercell of 48 atoms that repeats every 10.1 Å, with the crystal's lattice held. The supercell is neutral, but its interstitial may pass charge to the crystal's bands, and a real one may be charged. As the potential relaxes it in this supercell, without DFT, the interstitial can rest in several forms. Form A is at (0.17, 0.35, 0.17), with 2 Se at 2.31 Å. Form B, which is 0.17 eV higher, is at (0.49, 0.24, 0.20), with 1 Mo at 2.59 Å and 3 Se at 2.28 to 2.64 Å. Form C, which is 0.17 eV higher, is a pair of Se atoms 2.28 Å apart that share one Se1 site. Form D, which is 0.29 eV higher, is at (0.67, 0.33, 0.17), with 4 Mo at 3.31 to 3.88 Å and 6 Se at 2.61 to 2.64 Å. In r²SCAN+rVV10, form A is the lowest, and form C is 0.74 eV higher, form B is 0.74 eV higher and form D is 1.04 eV higher. Energies are counted from the interstitial's lowest form, and the potential's values, in the same supercell, are in brackets. Those, and the lengths of the hops, come from structures that the potential relaxed and DFT didn't. The interstitial's hop calculated in r²SCAN+rVV10 is one from form A to form C, in which 3 atoms move together, by 3.68, 1.87 and 1.69 Å, with its saddle at 3.22 eV (2.72). The potential's own energies, on structures that it relaxed and DFT didn't, give 2.72 eV in this supercell. Taken as they stand, DFT's give a path in all three directions at 3.22 eV. That figure fails a check, so it may be far off, and doesn't count as a value. The path also needs 2 other kinds of hop, with lower saddles, which only the potential calculated. Within one search, any second potential only recalculates the energies, with no atom moved, and its figures aren't given here.", "The remaining notes are on the crystal's structure and ground state.", "At its size, the gap in r²SCAN+rVV10 is typically 20 to 40% too narrow, by our tests, and can be under half the real one."]}, "run_times": {"this_calculation": ["The learned potential PET-MAD, relaxations and nudged elastic bands for an interstitial's hops (49 atoms, at least 13 paths, minima and saddles relaxed again with 193 atoms): 14 min on 16 vCPUs (AMD EPYC).", "The learned potential PET-OMat, relaxations and nudged elastic bands for an interstitial's hops (49 atoms, at least 27 paths, minima and saddles relaxed again with 193 atoms): 13 min on 16 vCPUs (AMD EPYC).", "The learned potential PET-OMat, finite-difference Hessian to precondition DFT's steps, 5 runs (49 atoms): 17 to 31 s each on 4 vCPUs, summing to 1.9 min.", "r²SCAN+rVV10 single point, 17 runs (49 atoms, 1 k-point, spin-polarised): 30 s to 2.3 min each on 4 vCPUs, summing to 19 min.", "Together these used 8.4 vCPU-hours."]}}